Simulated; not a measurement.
{"formula": "Ba3Tc2O9", "space_group": "R-3m", "property": "band gap", "method": {"name": "HSE06, without phonons or spin–orbit coupling", "program": "dft", "known_error": "In our one test on a magnet of a 4d or 5d metal HSE06's gap was about 2 eV wider than the measured one, and in 44 magnetic insulators of 3d metals it missed by 0.7 eV on average."}, "notes": ["The least direct gap is taken within one spin.", "An atomic sphere holds only a third to three quarters of a 4d or 5d ion's spin.", "Coordinates of k are in the reciprocal axes of the conventional cell.", "The remaining notes are on the crystal's structure and ground state.", "Without a U, r²SCAN can turn an insulating oxide or halide with moments into a metal.", "r²SCAN can give a metal moments that are too large, or that the real one lacks, and can choose the wrong order."], "caution": "Some of these results are doubtful; see the notes after them.", "structure": {"cell": {"a": 5.701, "c": 20.692}, "sites": [["Ba", "3a", 0, 0, 0], ["Ba", "6c", 0, 0, 0.2145], ["Tc", "6c", 0, 0, 0.3933], ["O", "9e", 0.5, 0, 0], ["O", "18h", 0.1577, 0.8423, 0.5619]], "relaxed_in": "r²SCAN", "starting_structure": "a guess, made by putting other elements into another crystal's structure, and relaxing or resizing it with learned potentials"}, "values": {"band_gap_eV": 0.44, "gap_type": "indirect", "valence_top_at": "Γ", "conduction_bottom_at": "zone-boundary point k = (0, 0, 1.5)", "least_direct_gap_eV": 0.64, "least_direct_gap_at": "Γ", "sizes_of_the_largest_moments_within_atomic_spheres_μB": {"Tc": 0.47}}, "ground_state": {"method": "r²SCAN", "program": "dft", "energy_above_hull_meV_per_atom": 0, "band_gap_eV": 0.0, "magnetic_order": "ferromagnetic"}, "notes_on_the_results": {"notes": ["Both edges belong to the majority spin.", "HSE06 can hold up moments and open a false gap in a compound of a 4d or 5d metal that is really a metal, as many ruthenates and molybdates are.", "The remaining notes are on the crystal's structure and ground state.", "The Tc ions lie on a symmetry axis and, by a rough count from the net moment, may have their d level partly filled. Uniform strains that split it led to no clearly lower state, but no run started from a Jahn–Teller distortion that alternates from ion to ion. So r²SCAN could have missed a gap that needs such a distortion, or an order of the orbitals or charges."]}, "run_times": {"this_property": ["HSE06 single point with band energies, 3 runs (14 atoms, 108 k-points, spin-polarised): from 51 s to 2.6 min (both of those: bands at 12 k-points) on 16 vCPUs, summing to 4.3 min.", "PBEsol+U single point, 4 runs (14 atoms, 16 k-points, spin-polarised): 4 to 14 s each on 4 vCPUs, summing to 37 s.", "PBEsol+U search for the lowest filling of the orbitals (14 atoms, 16 k-points, spin-polarised, light settings): 2.5 min on 4 vCPUs (AMD EPYC).", "Together these used 81 vCPU-minutes."]}}